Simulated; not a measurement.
{"formula": "CrTeSe", "space_group": "P3m1", "property": "optical response and colour of a metal", "method": {"name": "r²SCAN+rVV10", "program": "dft", "known_error": "In our tests on 21 metals, its reflectance near 633 nm missed the measured one by 4 percentage points in the median, but by 19 to 28 in copper, TiN and AuAl₂, and in an earlier test by 38 in VN."}, "notes": ["The spectrum is that of independent particles, without local fields or spin–orbit coupling. The free electrons' damping isn't calculated, but taken as 0.1 eV. The transitions between bands are smeared by 0.1 eV, and their lifetimes, which would smooth peaks and dips, are left out.", "A reflectance is a flat surface's at normal incidence, and the colour is that of its mirror reflection in daylight. They and ε are means over polarisations. The film is free-standing and has that mean ε, and the sunlight is AM1.5G. The sphere is far smaller than the wavelength, and a value for a range is a mean over photon energy. The dip is the lowest clear local minimum from 390 to 750 nm, and its place is only rough.", "These are the figures of the magnetic order that is given, and can change much with that order. The plasma energy and colour can be far off if the moments are false. Local fields would change ε most for light polarised perpendicular to its layers.", "The lowest plasmon is taken as the first energy at which ε₁ rises through zero with an ε₂ under 2, or under 5 if that zero is sharp. The strongest peak of energy loss can lie far higher. Over 8 eV ε₁ often grazes zero, so the plasmon can be many eV wide, and another zero could have counted. Its energy hasn't been tested against measurement.", "The remaining notes are on the crystal's structure and ground state.", "Without a U, r²SCAN+rVV10 can turn an insulating sulfide or selenide with moments into a metal, as r²SCAN did GaV₄S₈ in our tests, though most such metals had no gap in HSE06 either.", "r²SCAN+rVV10 can give a metal moments that are too large, or that the real one lacks, and can choose the wrong order.", "r²SCAN's large moments on Cr made several metals' volumes over 5% too large in our tests."], "structure": {"cell": {"a": 3.62, "c": 6.16}, "sites": [["Cr", "1a", 0, 0, 0], ["Te", "1b", "1/3", "2/3", 0.2867], ["Se", "1c", "2/3", "1/3", 0.7874]], "relaxed_in": "r²SCAN+rVV10", "starting_structure": "a calculated one, made by putting other elements into a structure from the Materials Project or the Crystallography Open Database and relaxing it with the learned potential PET-OMat"}, "values": {"unscreened_plasma_energy_of_free_electrons_eV": 3.95, "least_unscreened_plasma_energy_over_polarisations_eV": 2.6, "polarisation_of_plasmon_and_onset": "across c", "lowest_plasmon_eV": 19.08, "interband_onset_eV": null, "reflectance_percent": {"450 nm": 44, "550 nm": 37, "633 nm": 28, "650 nm": 29}, "permittivity_at_633_nm": {"ε1": 5.5, "ε2": 6.4}, "dip_in_reflectance": {"wavelength_nm": 640, "reflectance_percent": 28}, "interband_ε2": {"0.5 eV": 17, "0.75 eV": 12, "1 eV": 10, "1.25 eV": 14, "1.5 eV": 10, "2 eV": 6.3, "3 eV": 8.8, "5 eV": 6.9}, "colour_CIELAB": {"L*": 67, "a*": -6, "b*": -8, "C*": 10}, "sunlight_absorbed_by_an_opaque_piece_percent": 56, "daylight_through_a_10_nm_film_percent": 40, "width_of_hyperbolic_range_eV": 0.0, "absorption_of_a_small_sphere_in_water_um2_per_um3": {"400 to 700 nm": 15, "700 to 1350 nm": 10}, "mean_interband_ε2_from_800_to_2500_nm": 12}, "ground_state": {"method": "r²SCAN+rVV10", "program": "dft", "energy_above_hull_meV_per_atom": 75, "magnetic_order": "ferromagnetic"}, "notes_on_the_results": {"notes": ["The free electrons' plasma energy is 3.95 eV (4.5 across c and 2.6 along c). The plasmon is given for light polarised across c, where the crystal conducts best. That polarisation's ε₁ first rises through zero at 1.71 eV, but with an ε₂ of 8.7 that is too damped to count as a plasmon. The lowest zero that is sharp, or has little loss, is the plasmon at 19.08 eV.", "Up to 8 eV, the mean ε₂ of the transitions between bands has local peaks of 14 at 1.2 eV and 14 at 2.5 eV. For light polarised across c, the ε₂ of the transitions between bands is already over 1 at 0.3 eV, the lowest energy that is looked at, so no onset is given. A clear window, in which it stays under 1 just above the plasmon, is looked for only where the plasmon lies under 5 eV.", "Between 0.5 and 5 eV, a small sphere of it in water absorbs with its most prominent peak at 1.79 eV, where its cross-section for each volume is 15 μm² per μm³ and ε is 0.98 + 7.8i for the polarisation that absorbs most. By 5 eV that cross-section has risen further, to 66. The sphere's plasmon needs ε₁ near −3.5 and a small ε₂.", "From 0.77 eV to 1.70 eV, ε₁ is negative for one polarisation and positive for another, and that is the widest of several such stretches. But to count as hyperbolic it has to be larger in size than ε₂ in both, and no such range is 0.05 eV wide. Within that stretch it comes nearest at 0.94 eV, where ε is −9.8 + 14i across c and 5.9 + 8.1i along c."]}, "run_times": {"this_property": ["r²SCAN+rVV10 single point with independent-particle optics (3 atoms, 3,600 k-points, 51 bands, k·p interpolation between the k-points, spin-polarised): 49 s on 16 vCPUs (AMD EPYC)."]}}